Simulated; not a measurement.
{"formula": "Bi2O2S", "space_group": "P-3m1", "property": "large polarons", "method": {"name": "r²SCAN, by Fröhlich's model and Feynman's solution of it, from the band masses, the Born charges and the vibrations at Γ", "program": "dft", "known_error": "In our tests on six simple semiconductors and halides, the electrons' coupling lay within 20% of the value that follows from measurements in five (listed by Devreese, arXiv:cond-mat/0004497) and was half of it in CuCl (whose measured phonon we took from memory), and holes, edges of d or f bands and compounds of Pb, Bi or Po weren't tested."}, "notes": ["Spin–orbit coupling is left out. Where an edge is made of the levels of Bi, other than s levels, it can change that carrier's mass severalfold, and the other values change with the mass.", "Masses are in electron masses, at the polar phonons' energy from each band edge, and α is the Fröhlich coupling. The model leaves out short-range forces, which can trap a carrier whatever its α.", "Here k is in the reciprocal vectors of the cell that is given.", "The remaining notes are on the crystal's structure and ground state.", "Without spin–orbit coupling, the gap in r²SCAN of a compound of Pb, Bi or Po can be far wider than the real one, as it is in PbTe and Bi₂Te₃.", "With spin–orbit coupling a gap in r²SCAN is usually too narrow, so it needn't be nearer the real one than the gap without."], "caution": "The crystal's structure or ground state is in some doubt; see the notes after the results.", "values": {"electron_frohlich_coupling": null, "electron_polaron_binding_meV": null, "electron_polaron_mass_m_e": null, "hole_frohlich_coupling": 1.98, "hole_polaron_binding_meV": 93, "hole_polaron_mass_m_e": 1.8, "mean_longitudinal_polar_phonon_meV": 45}, "structure": {"cell": {"a": 3.964, "c": 6.794}, "sites": [["Bi", "2d", "1/3", "2/3", 0.2788], ["O", "2d", "1/3", "2/3", 0.6205], ["S", "1a", 0, 0, 0]], "relaxed_in": "r²SCAN", "starting_structure": "a calculated one from the Open Quantum Materials Database"}, "ground_state": {"method": "r²SCAN", "program": "dft", "energy_above_hull_meV_per_atom": 40, "magnetic_order": "none"}, "notes_on_the_results": {"notes": ["ε∞ is 9.50 and ε₀ is 107, and 1/ε∞ − 1/ε₀, as a mean over directions, is 0.0949. The longitudinal polar modes that screen most lie between 28 and 59 meV.", "Electrons, at a point near k = (0.19, 0.19, 0): the conductivity mass is 0.31, and α uses ⟨√m⟩² = 0.32. Summed over the polar modes, α is 0.93, and with a mean phonon of 45 meV the length √(ħ/2mω) is 16.3 Å. The polaron is bound by 42.8 meV, and its mass is 0.37. None of these numbers for the electrons counts as a value, since in r²SCAN another valley at L, or a flat stretch of the band, lies within 0.05 eV of their edge, and the model leaves that out.", "Holes, at Γ: the conductivity mass is 1.1, and α uses ⟨√m⟩² = 1.4. Summed over the polar modes, α is 1.98, and with a mean phonon of 46 meV the length √(ħ/2mω) is 7.7 Å. The polaron is bound by 92.8 meV, and its mass is 1.8. With the band's anisotropy, the coupling adds to the polaron's mass, to first order, as α = 2.47 would in a round band. By direction and band, the masses run from about 0.76 to 7.4 or more, so one mass stands for them only roughly. Another valley at a point near k = (0.46, 0.07, 0), 0.06 eV further from the gap, is left out.", "Each band within 0.12 eV of an edge is calculated out to 0.4 Å⁻¹ from it, and interpolated smoothly between the calculated directions. The conductivity mass is from the carriers' mean squared speed in those bands, by Boltzmann's weights. Their kT is set to two fifths of the phonons' energy, so that a parabolic band's current would be carried at that energy.", "For the coupling and the range of masses, a band is taken as a parabola in each direction, which understates α and the polaron's mass where it flattens further out. Where it doesn't reach the phonons' energy, the parabola is fitted where it comes nearest to that, and is rough. In the coupling, a split-off band counts by its Boltzmann factor at 300 K, or is left out if it's over 0.04 eV away and flat in some direction. A polaron's mass is the conductivity mass times the factor that Feynman's whole solution gives for the ellipsoid that best fits its band.", "The remaining notes are on the crystal's structure and ground state.", "The crystal lies 40 meV per atom above another structure of this formula, one from the Materials Project in space group Pnnm."]}, "run_times": {"this_property": ["r²SCAN DFPT Γ-point phonons, permittivity and Born charges with their ground state (5 atoms, 196 k-points, further k-points of its own for the field's response): 17 s on 16 vCPUs (AMD EPYC).", "r²SCAN DFPT Γ-point phonons with their ground state (5 atoms, 847 k-points): 25 s on 16 vCPUs (AMD EPYC).", "r²SCAN single point with band energies, 8 runs (5 atoms, 144 k-points): from 4 s (bands at 6 k-points) to 10 s (bands at 197 k-points) on 4 vCPUs (AMD EPYC), summing to 49 s.", "Together these used 14 vCPU-minutes."]}}